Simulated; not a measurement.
{"material": "amorphous Zr₀.₇Al₀.₃O₁.₈₅ on 4H-SiC", "family": "amorphous insulators on GaN and silicon carbide", "design": {"channel": "4H-SiC", "host": "Zr", "guest": "Al", "share": 0.3, "nitrogen": 0}, "what": "band alignment of amorphous Zr₀.₇Al₀.₃O₁.₈₅ on 4H-SiC(0001)", "method": "The line-up is the mean of 10 stacks in r²SCAN, and the insulator's edges are the median of 6 vibrating cells in dielectric-dependent PBE0. All were quenched with the learned potential PET-MAD. The channel's edges are HSE06's, with spin–orbit coupling. The code is our DFT code, but for the channel's lattice and spin–orbit shift and the permittivity, which are VASP's. The interfaces are abrupt, with no interlayer. A stack has a gap if r²SCAN gives it over 0.3 eV at its one k-point. The others are averaged in, and the barriers are unsound if they are the majority. The optical permittivity is from r²SCAN in VASP.", "check_against_measurements": {"summary": "Barriers for holes were compared with 18 photoemission values from three groups, mostly of simple oxides on GaN. A change of insulator within one group's values was 0.63 eV off, against 1.03 eV for predicting no change, but among the metal oxides alone it was hardly better than predicting no change. Barriers for electrons failed the same check (1.6 eV off, no better than no change), and oxynitrides, the interface's own dipole and the other properties are unchecked.", "properties": {"barrier for holes": {"bar": "missed, with an error in a change of 0.63 eV, where 0.5 was allowed and predicting no change gives 1.03", "least_change_taken_as_resolved": "0.65 eV"}}, "failed": {"barrier for electrons": "an error in a change of 1.63 eV, against a bar of 0.50 and 1.60 for predicting no change"}}, "known_limit": "Against 12 measured cases on GaN and SiC, ten of this method's conduction edges were within about 0.8 eV, as often high as low. MgO's was about 3 eV too low, and that of an oxide of Al and Ti 1.5 eV too high. So a change in the barrier for electrons between insulators was no better than predicting none.", "caveats": ["By our own rule, a cell is partly crystallised if its cations' strongest Bragg peak is over half a perfect crystal's. Glassy ones have 0.15 to 0.4 of it, and some lie between.", "The hybrid's gaps of these glasses can miss those of real films by about 2 eV either way. Silica's is 9.9 eV against a measured 8.9 (Afanas'ev and Stesmans, 2000), and MgO's barriers on GaN are 2.3 eV for holes and 0.1 for electrons, against a measured 1.2 and 2.8 (Supardan and colleagues, 2019)."], "percent_of_stacks_with_a_gap": 100.0, "channel_gap_ev": 3.137, "values": {"electron_barrier_ev": 0.683, "hole_barrier_ev": 2.21, "insulator_gap_ev": 6.03, "density_g_cm3": 4.71, "optical_permittivity": 4.056}, "standard_errors_of_sampling": {"electron_barrier_ev": 0.061, "hole_barrier_ev": 0.069, "insulator_gap_ev": 0.053, "density_g_cm3": 0.07, "optical_permittivity": 0.062}, "partly_crystallised_but_counted_with_the_rest": {"stacks": "0 of 10", "cells_of_the_glass": "0 of 6"}, "definitions": "The barrier for holes is the channel's valence edge less the insulator's, and that for electrons is the insulator's conduction edge less the channel's. By our own rule, the glass's valence edge passes over one filled level for every 20 anions, which in oxides usually puts it 0.2 to 0.7 eV under the highest, and with nitrogen can put it further. Its conduction edge passes over up to as many empty levels that are spread over fewer than ten atoms.", "run_times": ["r²SCAN and HSE06 on the channel's crystal in our DFT code (8 atoms): 8 s on 16 vCPUs (Intel Xeon).", "melt, quench and vibrations of the glass with PET-MAD, 6 runs (114 atoms): 1,701 to 1,749 s each on 4 vCPUs (AMD EPYC).", "r²SCAN relaxation of the glass in our DFT code, 6 runs (114 atoms): 88 to 669 s each on 16 vCPUs (AMD EPYC).", "levels of the glass in our DFT code, once with HSE06 and twice with dielectric-dependent PBE0, 6 runs (114 atoms): 209 to 320 s each on 16 vCPUs (AMD EPYC).", "melt and quench of the insulator on the channel with PET-MAD, 10 runs (277 atoms): 839 to 2,415 s each on 16 vCPUs (AMD EPYC, Intel Xeon).", "r²SCAN relaxation of the stack in our DFT code, 10 runs (373 atoms): 201 to 491 s each on 16 vCPUs (AMD EPYC, Intel Xeon)."]}